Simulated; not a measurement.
{"formula": "Bi2(SO4)(TeO3)2", "space_group": "C2/c", "property": "point defect", "of": {"defect": "O vacancy", "site": ["O", "8f", 0.0833, 0.0093, 0.2988]}, "method": {"name": "DD-RSH-CAM supercell at one k-point, with the atoms held where r²SCAN left them after a search in PBEsol, and corrected for its size", "program": "VASP 6.6.1, with our DFT code for the band gap and the permittivities, and pydefect 0.10.1 for the correction", "known_error": "Seven anion vacancies' levels were 0.2 eV from measured ones on average."}, "notes": ["Only the nearest neighbours are listed, so longer bonds may be left out.", "The remaining notes are on the crystal's structure and ground state.", "With spin–orbit coupling a gap in r²SCAN is usually too narrow, so it needn't be nearer the real one than the gap without."], "caution": "Some of these results are doubtful; see the notes after them.", "values": {"host_band_gap_eV": 6.11, "stable_charges": [2, 1, 0], "further_charges_may_be_stable": true, "transition_levels": [{"charges": "+2/+1", "above_valence_band_eV": 3.18, "below_conduction_band_eV": 2.93}, {"charges": "+1/0", "above_valence_band_eV": 3.21, "below_conduction_band_eV": 2.9}]}, "structure": {"cell": {"a": 15.829, "b": 7.563, "c": 8.117, "beta": 112.79}, "sites": [["Bi", "8f", 0.1814, 0.1479, 0.1436], ["Te", "8f", 0.1139, 0.4263, 0.4647], ["S", "4e", 0, 0.8979, 0.25], ["O", "8f", 0.0128, 0.214, 0.9083], ["O", "8f", 0.0833, 0.0093, 0.2988], ["O", "8f", 0.1244, 0.3703, 0.2461], ["O", "8f", 0.1957, 0.2665, 0.6218], ["O", "8f", 0.2013, 0.3879, 0.0056]], "relaxed_in": "r²SCAN", "starting_structure": "a calculated one from the Materials Cloud three-dimensional crystals database, as copied in the data set Massive Atomic Diversity"}, "ground_state": {"method": "r²SCAN", "program": "our DFT code", "energy_above_hull_meV_per_atom": 0, "magnetic_order": "none"}, "notes_on_the_results": {"notes": ["From another starting structure this defect rearranged the whole cell, so a lower form exists, its energies are upper limits, and its levels may be wrong.", "Charges from +4 to 0 were calculated, in a supercell of 90 atoms whose images lie 9.6 Å apart. There, at one mean-value k-point, away from Γ, VASP relaxed twelve defect structures with PBEsol, and then, with r²SCAN, the best at each charge that the defect held. A relaxation stops, often at its first step in the second functional, once it is predicted to gain under 4 meV more in the first or 8 meV in the second, and that gain is counted. One that runs out of steps may have up to 50 meV left. The size correction (after Kumagai and Oba) uses a static permittivity of 14 to 21 by axis. Of three sites it is on the one that is lowest at a charge of +2, by 0.21 and 0.45 eV in PBEsol. Its other charges were started only there, and on another site its levels may differ. Of the five sites that O has, only three were calculated.", "VASP then ran DD-RSH-CAM on three of the defect's structures and on the perfect cell, with the atoms held. Those are the states that were stable in r²SCAN or might become so, and the hybrid hasn't tested any other charge. The valence-band top is the perfect cell's highest level, moved by r²SCAN's step from its k-point to the true top, and the gap of 6.1 eV is DD-RSH-CAM's by our DFT code. These values leave out spin–orbit coupling, which narrows the ground state's gap by 0.38 eV. DD-RSH-CAM's share of exact exchange falls from 100% at short range to 24% at long range, which is the inverse of the crystal's electronic permittivity, and is half way between at 0.4 Å.", "As the Fermi level rises through the gap, the defect's charge goes from +2 to +1, then 0. (+2/+1) lies 3.18 eV above the valence-band top and 2.93 eV below the conduction-band bottom. (+1/0) lies 3.21 eV above the valence-band top and 2.90 eV below the conduction-band bottom. No negative state was found to be stable in the gap.", "Counting from the valence-band top, the study from r²SCAN's energies, in HSE06's gap of 4.9 eV, has (+2/0) at 2.06 eV. That puts (+2/0) 2.88 eV below HSE06's conduction-band bottom.", "At a charge of +2, one S atom nearby moves 1.3 Å away from the site, and then has 4 O at 1.44 to 1.60 Å. At a charge of +1, with one unpaired electron and 70% of the atoms' spin on one Te, one O atom nearby moves 1.4 Å towards the site, and then has 1 S at 1.49 Å. At a charge of 0, its nearest S (at first 1.48 Å away) moves about 0.15 Å inwards.", "At a charge of +1, DD-RSH-CAM leaves a force of 2.3 eV/Å, net of any in the perfect cell, on an atom, so that state might gain up to some tenths of an eV by relaxing.", "No run was made at a negative charge, since the search stops where PBEsol shows no level of the defect's own for more electrons, so such a state isn't ruled out.", "The charge +1 is stable by only 0.01 eV, which is within this method's error, so it may not be stable at all. In our tests on nine oxides of Zn, Cd or main-group metals, DD-RSH-CAM's gap was always wider than the measured one, by 0.7 eV on average. So this gap may be too wide, and levels may lie nearer one edge or both than is given.", "The remark that a lower form exists rests on a run at a charge of −4, beyond the charges that were calculated here. So a further charge may be stable, but that doesn't show a lower form at any of these.", "The remaining notes are on the crystal's structure and ground state.", "Without spin–orbit coupling, a wide gap in r²SCAN of an oxide of Bi is typically within about 10% of the measured edge of absorption."]}, "run_times": {"this_property": ["Our DFT code, r²SCAN DFPT permittivity and Born charges with their ground state (30 atoms, 3×3×3 k-mesh, further k-points of its own for the field's response): 28 s on 16 vCPUs (AMD EPYC).", "Our DFT code, RPA@r²SCAN dielectric matrix at one q-point with its ground state (30 atoms, 1 k-point, 1,869 empty bands, 150 eV screening cutoff): 63 s on 16 vCPUs (AMD EPYC).", "Our DFT code, DD-RSH-CAM single point (30 atoms, 16 k-points): 2.2 min on 16 vCPUs (AMD EPYC).", "Our DFT code, DD-RSH-CAM's screened stand-in single point with band energies (30 atoms, 16 k-points, bands at 2 k-points): 3.7 min on 16 vCPUs (AMD EPYC).", "Our DFT code, r²SCAN single point (30 atoms, 3×3×3 k-mesh): 16 s on 4 vCPUs (AMD EPYC).", "Our DFT code, HSE06 single point with band energies (30 atoms, 16 k-points, bands at 2 k-points): 2.5 min on 16 vCPUs (AMD EPYC).", "Our DFT code, r²SCAN single point with band energies (30 atoms, 48 k-points, bands at 4 k-points): 12 s on 16 vCPUs (AMD EPYC).", "Our DFT code, r²SCAN DFPT Γ-point phonons, permittivity and Born charges with their ground state (30 atoms, 3×3×3 k-mesh, further k-points of its own for the field's response): 1.8 min on 16 vCPUs (AMD EPYC).", "Our DFT code, r²SCAN DFPT Γ-point phonons with their ground state (30 atoms, 100 k-points): 4.0 min on 16 vCPUs (AMD EPYC).", "pydefect, finite-size charge corrections, 14 runs: 2 to 3 s each on 4 vCPUs, summing to 40 s.", "Its runs, timed or not, include those on the perfect crystal, and the semilocal search for the defect's structures."]}}